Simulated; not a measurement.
{"formula": "CeMgPd5P2", "space_group": "P4/mmm", "property": "relaxed structure and formation energy", "method": {"name": "r²SCAN", "program": "dft", "known_error": "On compounds other than oxides and halides in our tests, it missed measured formation enthalpies by 0.06 eV per atom and volumes by 1.6% on average. Its competing phases and elements may have used any of our builds. Put on one zero, their energies agreed within 0.13 meV per atom in nine of ten, but about one magnetic run in fifty ended in another state."}, "notes": ["A learned potential took the relaxation's first steps, and DFT finished it. No distortion of lower symmetry was looked for, except any that an order of spins or orbitals brings, so the crystal may be unstable against one.", "The hull is built from a list of measured and predicted phases of these elements, in the same method. Most of those were relaxed by a learned potential and then loosely by DFT, which in a few left the potential's cell as it was.", "In our tests the cohesive energies of 22 transition metals missed by 0.4 eV per atom on average, and a compound carries its elements' errors in proportion.", "The states at the Fermi level are averaged over about 0.1 eV.", "A label such as Pd1 counts that element's sites, in the structure's order.", "Our list of phases has no other structure of this formula, so none was compared.", "r²SCAN leaves the 4f electron of trivalent Ce at the Fermi level, which can make an insulator a metal. A partly filled 4f shell has several states in r²SCAN, and a calculation can end in one that is up to 0.1 eV per atom above the lowest.", "r²SCAN can give a metal moments that are too large, or that the real one lacks, and can choose the wrong order.", "The moment on Ce is the spin alone, without the orbital moment, which opposes the spin and is usually larger."], "caution": "Some of these results are doubtful; see the notes after them.", "structure": {"cell": {"a": 4.118, "c": 8.608}, "sites": [["Ce", "1a", 0, 0, 0], ["Mg", "1b", 0, 0, 0.5], ["Pd", "1d", 0.5, 0.5, 0.5], ["Pd", "4i", 0, 0.5, 0.2778], ["P", "2h", 0.5, 0.5, 0.1322]], "relaxed_in": "r²SCAN", "before_relaxation": {"source": "a guess, made by putting other elements into another crystal's structure, and relaxing or resizing it with learned potentials", "space_group": "P4/mmm", "cell": {"a": 4.104, "c": 8.703}, "sites": [["Ce", "1a", 0, 0, 0], ["Mg", "1b", 0, 0, 0.5], ["Pd", "1d", 0.5, 0.5, 0.5], ["Pd", "4i", 0, 0.5, 0.2779], ["P", "2h", 0.5, 0.5, 0.1305]]}}, "values": {"formation_energy_eV_per_atom": -0.89, "energy_above_hull_meV_per_atom": 0, "cohesive_energy_eV_per_atom": 4.55, "band_gap_eV": 0.0, "states_at_fermi_level_per_eV_per_atom": 0.24, "unenhanced_sommerfeld_coefficient_mJ_per_K2_per_mol_of_atoms": 0.57, "density_g_per_cm3": 8.63, "volume_Å3_per_atom": 16.22, "magnetic_order": "ferromagnetic", "kind_of_order_is_decided_in_this_method": false, "net_moment_μB_per_formula_unit": 0.98, "dimensions_of_bonding": 3, "is_polar": false, "nearest_neighbours_Å": {"P–P": 2.28, "Pd–P": 2.41, "Mg–Pd": 2.81, "Pd–Pd": 2.81, "Ce–P": 3.13}, "neighbours": {"Ce": "8 P at 3.13 Å and 8 Pd at 3.16 Å", "Mg": "12 Pd (8 at 2.81 and 4 at 2.91 Å) [cuboctahedron]", "Pd1": "8 Pd at 2.81 Å and 4 Mg at 2.91 Å", "Pd2": "2 P at 2.41 Å (117° apart), 2 Mg at 2.81 Å, 6 Pd (2 at 2.81 and 4 at 2.91 Å) and 2 Ce at 3.16 Å", "P": "1 P at 2.28 Å, 4 Pd at 2.41 Å and 4 Ce at 3.13 Å"}, "lowest_mixture_of_other_formulas": [{"formula": "Ce2Pd4P3", "space_group": "I-4m2", "share_of_atoms": 0.5, "formation_energy_eV_per_atom": -1.14, "structure_is_by_analogy": true}, {"formula": "MgPd5P", "space_group": "P4/mmm", "share_of_atoms": 0.389, "formation_energy_eV_per_atom": -0.608, "structure_is_from": "the Materials Project"}, {"formula": "MgPd", "space_group": "Pm-3m", "share_of_atoms": 0.111, "formation_energy_eV_per_atom": -0.717, "structure_is_from": "the Materials Project"}], "energy_above_that_mixture_meV_per_atom": -4}, "notes_on_the_results": {"notes": ["Through its 8 P, Ce shares faces with 4 Ce, and edges with 4 Ce. That count leaves out Mg and Pd.", "The formation energy is relative to fcc Ce, hcp Mg, fcc Pd (ferromagnetic in r²SCAN, unlike the real metal; the moments lower that metal by about 10 meV per Pd atom) and black P (measured enthalpies usually start from red P or else from white P, which lies higher).", "The relaxed crystal is itself among the listed phases, one built by analogy with a form of LaMgPd₅P₂.", "The magnetic order is undecided, since the lowest states are too close to rank with confidence.", "The magnetic order is in doubt, since the runs that ranked the orders may have filled the orbitals differently.", "Its electrons could fill whole bands, but these overlap the next by at least 1.20 eV."]}, "run_times": {"relaxation_and_ground_state": ["The learned potential PET-MAD, first guess at the structure, which DFT may not use (9 atoms): 13 s on 4 vCPUs (AMD EPYC).", "r²SCAN single point, 6 runs (9 atoms, spin-polarised): from 35 s (64 k-points) to 5.1 min (300 k-points, light settings) on 4 vCPUs (Intel Xeon), summing to 16 min.", "r²SCAN single point, 7 runs (18 atoms, spin-polarised): from 32 s (150 k-points, light settings) to 5.4 min (288 k-points) on 16 vCPUs, summing to 15 min.", "r²SCAN relaxation, 7 runs (spin-polarised): from 86 s (9 atoms, 576 k-points, 5 steps) to 7.9 min (18 atoms, 288 k-points, 4 steps) on 16 vCPUs (Intel Xeon), summing to 24 min.", "r²SCAN single point (9 atoms, 294 k-points, light settings): 12 s on 4 vCPUs (Intel Xeon).", "r²SCAN single point with band energies, 2 runs (9 atoms, 576 k-points, bands at 160 k-points, spin-polarised): 44 to 81 s each on 16 vCPUs (Intel Xeon).", "Together these used 12 vCPU-hours."]}}